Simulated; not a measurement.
{"formula": "BaRhIrAs2", "space_group": "I-4m2", "property": "relaxed structure and formation energy", "method": {"name": "r²SCAN", "program": "dft", "known_error": "On compounds other than oxides and halides in our tests, it missed measured formation enthalpies by 0.06 eV per atom and volumes by 1.6% on average. Its competing phases and elements may have used any of our builds. Put on one zero, their energies agreed within 0.13 meV per atom in nine of ten, but about one magnetic run in fifty ended in another state."}, "notes": ["A learned potential took the relaxation's first steps, and DFT finished it. No distortion of lower symmetry was looked for, except any that an order of spins or orbitals brings, so the crystal may be unstable against one.", "The values with spin–orbit coupling rest on a further run, with no atom moved. All the others leave it out.", "The hull is built from a list of measured and predicted phases of these elements, in the same method. Most of those were relaxed by a learned potential and then loosely by DFT, which in a few left the potential's cell as it was.", "In our tests the cohesive energies of 22 transition metals missed by 0.4 eV per atom on average, and a compound carries its elements' errors in proportion.", "The states at the Fermi level are averaged over about 0.1 eV.", "The formation energy is relative to bcc Ba, fcc Rh, fcc Ir and black As (not its usual form).", "Our list of phases has no other structure of this formula, so none was compared."], "values": {"formation_energy_eV_per_atom": -0.853, "energy_above_hull_meV_per_atom": 0, "cohesive_energy_eV_per_atom": 4.92, "band_gap_eV": 0.0, "states_at_fermi_level_per_eV_per_atom": 0.53, "unenhanced_sommerfeld_coefficient_mJ_per_K2_per_mol_of_atoms": 1.24, "density_g_per_cm3": 9.02, "volume_Å3_per_atom": 21.44, "magnetic_order": "none", "formation_energy_with_spin_orbit_eV_per_atom": -0.846, "band_gap_with_spin_orbit_eV": 0.0, "states_at_fermi_level_with_spin_orbit_per_eV_per_atom": 0.54, "dimensions_of_bonding": 3, "is_polar": false, "nearest_neighbours_Å": {"Ir–As": 2.45, "Rh–As": 2.45, "Ba–As": 3.43}, "neighbours": {"Ba": "8 As at 3.43 Å [BaAs₈ cube]", "Rh": "4 As at 2.45 Å and 4 Ir at 2.87 Å [RhAs₄ tetrahedron]", "Ir": "4 As at 2.45 Å and 4 Rh at 2.87 Å [IrAs₄ tetrahedron]", "As": "2 Rh at 2.45 Å, 2 Ir at 2.45 Å and 4 Ba at 3.43 Å"}, "shortest_distances_of_other_pairs_Å": {"Ba–Rh": 3.84, "Ba–Ir": 3.84}, "lowest_mixture_of_other_formulas": [{"formula": "BaIr2As2", "space_group": "I4/mmm", "share_of_atoms": 0.5, "formation_energy_eV_per_atom": -0.754, "structure_is_by_analogy": true}, {"formula": "BaRh2As2", "space_group": "I4/mmm", "share_of_atoms": 0.5, "formation_energy_eV_per_atom": -0.937, "structure_is_from": "the Materials Project"}], "energy_above_that_mixture_meV_per_atom": -8}, "structure": {"cell": {"a": 4.055, "c": 13.035}, "sites": [["Ba", "2a", 0, 0, 0], ["Rh", "2c", 0, 0.5, 0.25], ["Ir", "2d", 0, 0.5, 0.75], ["As", "4e", 0, 0, 0.3558]], "relaxed_in": "r²SCAN", "before_relaxation": {"source": "a calculated one from the Alexandria database", "space_group": "I-4m2", "cell": {"a": 4.098, "c": 13.01}, "sites": [["Ba", "2a", 0, 0, 0], ["Rh", "2c", 0, 0.5, 0.25], ["Ir", "2d", 0, 0.5, 0.75], ["As", "4e", 0, 0, 0.3573]]}}, "notes_on_the_results": {"notes": ["Through its 8 As, Ba shares faces with 4 Ba, edges with 4 Ba, 4 Rh and 4 Ir, and corners with 8 Rh and 8 Ir. Through its 4 As, Rh shares edges with 4 Ba and 4 Ir, and corners with 8 Ba and 4 Rh (Rh–As–Rh 112°). Through its 4 As, Ir shares edges with 4 Ba and 4 Rh, and corners with 8 Ba and 4 Ir (Ir–As–Ir 112°).", "The relaxed crystal is itself among the listed phases, one from OQMD.", "No lower state came from starting with parallel or opposed spins."]}, "run_times": {"relaxation_and_ground_state": ["The learned potential PET-MAD, first guess at the structure, which DFT may not use (5 atoms): 16 s on 4 vCPUs (Intel Xeon).", "r²SCAN single point, 8 runs: from 9 s (5 atoms, 288 k-points, light settings) to 34 s (10 atoms, 144 k-points, spin-polarised, light settings) on 4 vCPUs (AMD EPYC), summing to 2.4 min.", "r²SCAN single point (10 atoms, 144 k-points, spin-polarised, light settings): 15 s on 16 vCPUs (AMD EPYC).", "r²SCAN relaxation (5 atoms, 400 k-points, 6 steps): 23 s on 4 vCPUs (AMD EPYC).", "r²SCAN single point with band energies (5 atoms, 400 k-points, bands at 184 k-points): 27 s on 4 vCPUs (AMD EPYC).", "r²SCAN single point with density of states (5 atoms, 147 k-points, 1,176-point k-mesh for the density of states): 19 s on 4 vCPUs (AMD EPYC).", "r²SCAN+SOC single point with density of states (5 atoms, 147 k-points, 1,176-point k-mesh for the density of states): 17 s on 16 vCPUs (AMD EPYC).", "Together these used 24 vCPU-minutes."]}}